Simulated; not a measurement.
{"formula": "Cu3NpBr8", "space_group": "R-3m", "property": "relaxed structure and formation energy", "method": {"name": "r²SCAN+rVV10", "program": "dft", "known_error": "On compounds of Pa to Cm in our tests, with or without rVV10, it missed over 50 measured formation enthalpies by 0.07 to 0.08 eV per atom and 147 volumes by 2.2% on average."}, "notes": ["A learned potential took the relaxation's first steps, and DFT finished it. No distortion of lower symmetry was looked for, except any that an order of spins or orbitals brings, so the crystal may be unstable against one.", "The values with spin–orbit coupling rest on a further run, with no atom moved and the spins started along c. All the others leave it out. With Pa to Cm we haven't tested the coupling's effect on the formation energy against measurement, and it can differ much between functionals and between programs.", "The hull is built from a list of measured and predicted phases of these elements, in the same method. Most of those were relaxed by a learned potential and then loosely by DFT, which in a few left the potential's cell as it was.", "In our tests the cohesive energies of 22 transition metals missed by 0.4 eV per atom on average, and a compound carries its elements' errors in proportion.", "In our tests the cohesive energies of Th to Cm missed by up to 1 eV per atom.", "The states at the Fermi level are averaged over about 0.1 eV.", "A label such as Br1 counts that element's sites, in the structure's order.", "The formation energy is relative to fcc Cu, α-Np and solid Br₂.", "Our list of phases has no other structure of this formula, so none was compared.", "r²SCAN binds monovalent Cu in halides too weakly against divalent Cu and the metal, by 0.3 to 0.5 eV for each Cu atom in our tests against measurement. So it makes the real CuCl, CuBr and CuI unstable, and halides with less Cu too stable.", "A partly filled 5f shell has several states in r²SCAN, and a calculation can end in one that is up to 0.1 eV per atom above the lowest, with another gap and another ranking of the magnetic orders.", "The moments on neptunium are the spins alone, without the orbital moment, which opposes the spin and is usually as large or larger. The real moments on neptunium, and their order, may be quite different, or they may vanish.", "Neptunium has no stable isotope, so this crystal is radioactive.", "r²SCAN puts the filled 5f levels of neptunium too high and the empty ones too low, which can close a gap, and then makes its magnetic order unreliable.", "Without a U, r²SCAN+rVV10 can turn an insulating oxide or halide with moments into a metal.", "r²SCAN+rVV10 can give a metal moments that are too large, or that the real one lacks, and can choose the wrong order."], "caution": "Some of these results are doubtful; see the notes after them.", "values": {"formation_energy_eV_per_atom": -0.875, "energy_above_hull_meV_per_atom": 52, "cohesive_energy_eV_per_atom": 3.31, "band_gap_eV": 0.0, "states_at_fermi_level_per_eV_per_atom": 0.66, "unenhanced_sommerfeld_coefficient_mJ_per_K2_per_mol_of_atoms": 1.55, "density_g_per_cm3": 5.63, "volume_Å3_per_atom": 26.23, "magnetic_order": "ferromagnetic", "kind_of_order_is_decided_in_this_method": false, "net_moment_μB_per_formula_unit": 2.0, "formation_energy_with_spin_orbit_eV_per_atom": -0.871, "band_gap_with_spin_orbit_eV": 0.0, "states_at_fermi_level_with_spin_orbit_per_eV_per_atom": 0.65, "dimensions_of_bonding": 2, "is_polar": false, "nearest_neighbours_Å": {"Cu–Br": 2.51, "Np–Br": 2.77}, "neighbours": {"Cu": "6 Br (2 at 2.51 and 4 at 2.73 Å) [CuBr₆ octahedron, angles 86 to 94°]", "Np": "6 Br at 2.77 Å [NpBr₆ octahedron]", "Br1": "3 Cu at 2.51 Å", "Br2": "2 Cu at 2.73 Å and 1 Np at 2.77 Å"}, "shortest_distances_of_other_pairs_Å": {"Cu–Cu": 3.78, "Cu–Np": 3.78}, "lowest_mixture_of_other_formulas": [{"formula": "CuBr2", "space_group": "C2/m", "share_of_atoms": 0.375, "formation_energy_eV_per_atom": -0.422, "structure_is_from": "the Materials Project"}, {"formula": "NpBr3", "space_group": "P6_3/m", "share_of_atoms": 0.333, "formation_energy_eV_per_atom": -1.952, "structure_is_from": "the Materials Project"}, {"formula": "Cu3Br4", "space_group": "P-43m", "share_of_atoms": 0.292, "formation_energy_eV_per_atom": -0.405, "structure_is_from": "OQMD"}], "energy_above_that_mixture_meV_per_atom": 52}, "structure": {"cell": {"a": 7.557, "c": 19.089}, "sites": [["Cu", "9d", 0.5, 0, 0.5], ["Np", "3b", 0, 0, 0.5], ["Br", "6c", 0, 0, 0.2316], ["Br", "18h", 0.1643, 0.8357, 0.0797]], "relaxed_in": "r²SCAN+rVV10", "before_relaxation": {"source": "a calculated one from the Alexandria database", "space_group": "C2/m", "cell": {"a": 14.845, "b": 7.403, "c": 8.032, "beta": 121.98}, "sites": [["Cu", "2a", 0, 0, 0], ["Cu", "4e", 0.25, 0.25, 0], ["Np", "2b", 0, 0.5, 0], ["Br", "4i", 0.2399, 0, 0.1809], ["Br", "4i", 0.2781, 0, 0.7841], ["Br", "8j", 0.0052, 0.235, 0.2453]]}}, "notes_on_the_results": {"notes": ["The crystal's relaxation moved far from the starting structure.", "The crystal's relaxation began in space group C2/m with 12 atoms in the primitive cell, and ended within 0.03 Å of the higher symmetry of space group R-3m.", "Through its 6 Br, Cu shares edges with 4 Cu and 2 Np. Through its 6 Br, Np shares edges with 6 Cu.", "The strongest bonds, judged by their lengths, form layers, and the shortest contact between those is Br–Br at 3.73 Å.", "The magnetic order is undecided, since the runs disagree on how the lowest states rank.", "Relaxing the crystal in its magnetic order failed or led to another order, so its structure is not its own minimum."]}, "run_times": {"relaxation_and_ground_state": ["The learned potential PET-OMat, first guess at the structure, which DFT may not use (12 atoms): 8 s on 4 vCPUs (AMD EPYC).", "r²SCAN+rVV10 single point (12 atoms, 30 k-points, spin-polarised): 6.8 min on 4 vCPUs (Intel Xeon).", "r²SCAN+rVV10 single point, 14 runs (spin-polarised, light settings): from 17 s (12 atoms, 4×4×4 k-mesh) to 11 min (24 atoms, 32 k-points) on 16 vCPUs, summing to 30 min.", "r²SCAN+rVV10 single point, 2 runs (spin-polarised): 10 min (24 atoms, 160 k-points) and 11 min (12 atoms, 300 k-points) on 32 vCPUs (Intel Xeon).", "r²SCAN+rVV10 relaxation, with its SCF unconverged (12 atoms, 120 k-points, spin-polarised, 3 steps): 9.7 min on 16 vCPUs (Intel Xeon).", "r²SCAN+rVV10 relaxation, 5 runs (spin-polarised): from 15 min (12 atoms, 300 k-points, 6 steps) to 45 min (12 atoms, 5×5×5 k-mesh, 15 steps) on 32 vCPUs (Intel Xeon), summing to 2.9 h.", "r²SCAN+rVV10 relaxation, 6 runs (spin-polarised): from 1.9 min (12 atoms, 300 k-points, 2 steps) to 30 min (24 atoms, 64 k-points, 16 steps) on 16 vCPUs, summing to 70 min.", "r²SCAN+rVV10 single point with band energies, 3 runs (12 atoms, 300 k-points, spin-polarised): from 84 s to 21 min (both of those: bands at 226 k-points) on 16 vCPUs, summing to 34 min.", "r²SCAN+rVV10 single point with density of states (12 atoms, 4×4×4 k-mesh, 8×8×8 k-mesh for the density of states, spin-polarised): 32 s on 16 vCPUs (AMD EPYC).", "r²SCAN+rVV10+SOC single point with density of states (12 atoms, 4×4×4 k-mesh, 8×8×8 k-mesh for the density of states): 11 min on 16 vCPUs (Intel Xeon).", "Together these used 145 vCPU-hours."]}}